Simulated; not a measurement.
{"formula": "MoSb2Se", "space_group": "P2_1/c", "property": "Bader charges", "method": {"name": "r²SCAN, with Bader's analysis of the density", "program": "our DFT code", "known_error": "In our tests on over 100 crystals, our DFT code's and VASP's mean charges of an element differed by 0.01 e in the median, and by about 0.3 e at most, in perchlorates, where our DFT code's match a calculation with all the electrons."}, "notes": ["Sites are numbered by element in the order of the structure's list, and are given only where an element's atoms differ by 0.05 e or more.", "A Bader charge is not an oxidation state: in a salt it's usually smaller, and in an alloy it also counts how the atoms share the space.", "Our own script averages the atoms' charges, and gives any maximum of the density on a bond between two like atoms of a non-metal or metalloid to those atoms.", "Electrons between the atoms, as in an electride, count as an atom's unless the density has a maximum there.", "The values leave out spin–orbit coupling."], "structure": {"cell": {"a": 6.62, "b": 6.601, "c": 18.634, "beta": 93.78}, "sites": [["Mo", "4e", 0.1717, 0.1241, 0.0052], ["Mo", "4e", 0.172, 0.6256, 0.0054], ["Sb", "4e", 0.3031, 0.0951, 0.2757], ["Sb", "4e", 0.3021, 0.6545, 0.2753], ["Sb", "4e", 0.4263, 0.1248, 0.4266], ["Sb", "4e", 0.4259, 0.6246, 0.4261], ["Se", "4e", 0.0882, 0.1252, 0.5991], ["Se", "4e", 0.0873, 0.625, 0.5993]], "relaxed_in": "r²SCAN", "starting_structure": "a measured one from the Crystallography Open Database"}, "values": {"mean_charges_e": {"Mo": 0.73, "Sb": -0.06, "Se": -0.62}, "charges_of_unlike_sites_e": {"Sb1": 0.07, "Sb2": 0.07, "Sb3": -0.19, "Sb4": -0.18}, "mean_basin_volumes_Å3": {"Mo": 15.0, "Sb": 30.3, "Se": 26.0}}, "ground_state": {"method": "r²SCAN", "program": "our DFT code", "energy_above_hull_meV_per_atom": 0, "magnetic_order": "none"}, "run_times": {"this_property": ["Our DFT code, r²SCAN single point with Bader charges (32 atoms, 112 k-points): 84 s on 16 vCPUs (AMD EPYC)."]}}